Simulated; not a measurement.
{"formula": "ZnFeRhO4", "space_group": "Imma", "property": "lattice thermal conductivity", "of": {"temperature_K": 300}, "method": {"name": "the phonons' Boltzmann equation with three-phonon, four-phonon and isotope scattering but none by spins, and wave-like tunnelling between branches, on forces from r²SCAN+U", "program": "The DFT code, phono3py 4.13 and FourPhonon 1.3, with our own scripts for the force constants", "known_error": "In our test of r²SCAN near 300 K on 44 crystals that are bonded in three dimensions, it lay typically 13% above single crystals' measured values and 50% above polycrystals', and one in ten was off by a factor of 2. None of those was a metal or a magnet, or held hydrogen."}, "notes": ["The conductivity is a mean over directions, for the perfect lattice as it is at 0 K, whether or not that survives to this temperature.", "The force constants were fitted to the forces in 50 randomly displaced supercells, with Born charges found by perturbation theory with PBEsol+U, on the crystal as relaxed in that, with a U of 3.5 eV on Fe.", "The strongest bonds set the cubic forces' share, which says little of a loosely held atom.", "The carriers' medians are weighted by the heat that each mode carries, and that of the free path needn't be the product of the other two. These medians follow whichever modes still carry the heat, so more scattering can raise them.", "Branches are counted from the lowest at each wavevector.", "The phonons' mesh has 630 wavevectors, and a listed mode's share of the heat is that of all its equivalent wavevectors together. The modes nearest Γ also stand for the longer waves that the mesh misses, so their shares, and those of the lowest frequencies, depend on the mesh.", "Tunnelling between branches is in the conductivity, and is left out of the shares of the heat and of the medians.", "The crystal is taken as perfectly ordered, and any mixing of its elements on one kind of site, as in a solid solution, would usually lower the conductivity, and greatly if their masses differ widely.", "An element's sites are numbered in the order in which the structure lists them.", "The heat capacity and the diffusivity too are the vibrations' alone.", "Wavevectors q are in the reciprocal axes of the conventional cell.", "The remaining notes are on the crystal's structure and ground state.", "In our tests on oxides, the gap in r²SCAN with a U missed measured ones by 0.5 eV on average, and was about as often too wide as too narrow.", "r²SCAN+U can choose the wrong magnetic order, or give one to a crystal that really has none."], "values": {"conductivity_W_per_m_K": 25, "conductivity_by_axis_W_per_m_K": {"a": 24, "b": 29, "c": 22}, "isotopically_pure_conductivity_W_per_m_K": 25, "conductivity_in_100_nm_grains_W_per_m_K": 11, "conductivity_by_axis_within_one_100_nm_grain_W_per_m_K": {"a": 11, "b": 13, "c": 8.7}, "frequency_below_which_heat_is_carried_in_100_nm_grains_cm-1": {"50%": 96, "90%": 241}, "percent_of_heat_by_the_lowest_three_branches_in_100_nm_grains": 67, "lattice_thermal_diffusivity_mm2_per_s": 8.5, "isochoric_heat_capacity_MJ_per_m3_K": 2.9, "heat_carriers": {"median_free_path_nm": 170, "median_speed_km_per_s": 3.1, "median_lifetime_ps": 45, "percent_of_heat_capacity_that_carries_half_the_heat": 0.72}, "frequency_below_which_heat_is_carried_cm-1": {"50%": 65, "90%": 179}, "percent_of_heat_by_frequency_cm-1": {"0 to 50": 32, "50 to 75": 28, "75 to 100": 16, "100 to 125": 8, "125 to 150": 3, "150 to 175": 2, "175 to 200": 3, "200 to 225": 2, "225 to 250": 1, "over 250": 4}, "percent_of_heat_by_branch": {"1": 27, "2": 34, "3": 23, "4": 1, "5": 1, "6": 1, "7 to 42": 13}, "modes_that_carry_the_most_heat": [{"branch": 3, "at": "q = (0, 1/7, 0)", "equivalent_wavevectors": 2, "frequency_cm-1": 55, "speed_km_per_s": 7.0, "lifetime_ps": 92, "percent_of_heat": 3.1}, {"branch": 2, "at": "q = (1/9, 1/7, 0)", "equivalent_wavevectors": 4, "frequency_cm-1": 36, "speed_km_per_s": 3.6, "lifetime_ps": 200, "percent_of_heat": 2.9}, {"branch": 2, "at": "q = (1/9, 1/7, 1/5)", "equivalent_wavevectors": 8, "frequency_cm-1": 43, "speed_km_per_s": 3.4, "lifetime_ps": 120, "percent_of_heat": 2.8}, {"branch": 3, "at": "q = (1/9, 0, 0)", "equivalent_wavevectors": 2, "frequency_cm-1": 42, "speed_km_per_s": 6.5, "lifetime_ps": 110, "percent_of_heat": 2.4}, {"branch": 3, "at": "q = (1/9, 1/7, 1/5)", "equivalent_wavevectors": 8, "frequency_cm-1": 83, "speed_km_per_s": 6.2, "lifetime_ps": 31, "percent_of_heat": 2.4}, {"branch": 3, "at": "q = (0, 1/7, 1/5)", "equivalent_wavevectors": 4, "frequency_cm-1": 75, "speed_km_per_s": 6.5, "lifetime_ps": 46, "percent_of_heat": 2.2}, {"branch": 3, "at": "q = (1/9, 0, 1/5)", "equivalent_wavevectors": 4, "frequency_cm-1": 65, "speed_km_per_s": 6.3, "lifetime_ps": 48, "percent_of_heat": 2.1}, {"branch": 3, "at": "q = (1/9, 1/7, 0)", "equivalent_wavevectors": 4, "frequency_cm-1": 66, "speed_km_per_s": 6.5, "lifetime_ps": 45, "percent_of_heat": 2.1}], "heat_capacity_weighted_anharmonic_linewidth_percent_of_frequency": 1.0, "cubic_forces_at_classical_thermal_displacements_percent_of_harmonic": 16, "four_phonon_percent_of_heat_carrying_phonons_scattering": 5, "tunnelling_percent_of_conductivity": 1}, "structure": {"cell": {"a": 5.958, "b": 6.068, "c": 8.411}, "sites": [["Zn", "4e", 0, 0.25, 0.6312], ["Fe", "4c", 0.25, 0.25, 0.25], ["Rh", "4a", 0, 0, 0], ["O", "8h", 0, 0.0227, 0.2439], ["O", "8i", 0.2309, 0.25, 0.0084]], "relaxed_in": "r²SCAN+U (U = 2.5 eV on Fe)", "starting_structure": "a calculated one, made by putting other elements into a structure from the Materials Project or the Crystallography Open Database and relaxing it with the learned potential PET-OMat"}, "ground_state": {"method": "r²SCAN+U", "program": "dft", "energy_above_hull_meV_per_atom": 0, "magnetic_order": "antiferromagnetic"}, "notes_on_the_results": {"notes": ["The forces are those of the antiferromagnetic state that was calculated, at 0 K. Its spins then have less symmetry than the crystal, so the fit averages the force constants over their domains, and misses the harmonic forces by 0.3%. Heat that the spins carry is left out, and so is their scattering of phonons. That scattering would lower the lattice's part, above all where the spins are disordered. In our test at 300 K, MnF₂, MnO and MnTe, and NiO and Fe₂O₃ with a U, came out at 0.7 to 1.4 times their measured conductivities, but Cr₂O₃ at 3.4 times.", "The conductivity would be 5% higher without four-phonon scattering, and unchanged in the relaxation-time approximation.", "Our own correction for the longest sound waves, which phono3py's mesh samples poorly, gives 15% of the conductivity.", "The grains' walls are taken to scatter every phonon. The conductivity in grains includes 0.34 W/(m K) of tunnelling, which was calculated again with the walls' scattering added to the modes' widths. The values by axis within one grain include tunnelling.", "By the fitted force constants, the lowest optical mode at Γ is 132 cm⁻¹, with 44% of its kinetic energy on Rh, 35% on Zn and 17% on O (10% on O1); and the lowest mode of the waves that double the cell, at q = (1/2, 0, 1/2), is 85 cm⁻¹, moving the atoms mostly along b, with 38% of its kinetic energy on Rh, 22% on Fe, 21% on Zn and 19% on O (10% on O2). A mode can be low because its atoms are heavy, so these shares needn't show which atom is held most loosely.", "A separate calculation of its harmonic spectrum, by frozen waves, found no imaginary mode at its own wavevectors."]}, "run_times": {"this_property": ["Drawing of randomly displaced supercells: 2 s on 4 vCPUs (AMD EPYC).", "r²SCAN+U single point, 54 runs (spin-polarised): from 23 s (84 atoms, 6 k-points) to 3.1 min (140 atoms, 12 k-points) on 16 vCPUs (AMD EPYC), summing to 58 min.", "PBEsol+U single point (28 atoms, 32 k-points, spin-polarised): 21 s on 4 vCPUs (AMD EPYC).", "PBEsol+U single point, 2 runs (28 atoms, spin-polarised): 24 s (192 k-points) and 24 s (147 k-points) on 16 vCPUs (AMD EPYC).", "PBEsol+U relaxation (28 atoms, 64 k-points, spin-polarised, 5 steps): 23 s on 16 vCPUs (AMD EPYC).", "PBEsol+U single point with band energies, 3 runs (28 atoms, 147 k-points, spin-polarised): from 25 s (bands at 22 k-points) to 52 s (bands at 150 k-points) on 16 vCPUs (AMD EPYC), summing to 1.9 min.", "PBEsol+U DFPT permittivity and Born charges with their ground state (28 atoms, 147 k-points, further k-points of its own for the field's response, spin-polarised): 5.0 min on 16 vCPUs (AMD EPYC).", "phono3py and FourPhonon, phonon Boltzmann transport with three-phonon scattering and randomly sampled four-phonon processes, after a fit of force constants to given forces (14 atoms, 630 three-phonon q-points): 4.8 min on 16 vCPUs (AMD EPYC).", "Together these used 19 vCPU-hours."]}}